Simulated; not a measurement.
{"formula": "Ba2Cr2Ti4O13", "space_group": "C2/m", "property": "electronic permittivity and Born charges", "method": {"name": "HSE06 perturbation theory, with the ions held, on the structure from r²SCAN+U (U = 1 eV on Cr and 1.4 eV on Ti), in its magnetic order and averaged over that order's domains", "program": "dft", "known_error": "In our tests of HSE06 on 15 magnetic insulators, beside four in which it gave no value or didn't finish, the electronic permittivity was typically 6% from the measured one, and no crystal's mean error was much over 10%, except in two compounds of Eu, whose values were 20 and 51% too high."}, "notes": ["The indices and the reflectance, at normal incidence, hold well below the gap and above the vibrations, and the polarisability is by Clausius and Mossotti's relation. A single permittivity is a mean over directions, and the single index and the reflectance follow from the mean electronic permittivity. The principal indices are listed lowest first, and the birefringence is their spread.", "Tensors have x along a and y in the plane of a and b, and a Born tensor is that of the atom at its site's listed position, with a row for each direction of the field. An element's sites are numbered in the structure's order.", "The structure's stability wasn't tested in HSE06.", "The remaining notes are on the crystal's structure and ground state.", "In our tests on oxides, the gap in r²SCAN with a U missed measured ones by 0.5 eV on average, and was about as often too wide as too narrow.", "r²SCAN+U can choose the wrong magnetic order, or give one to a crystal that really has none."], "values": {"electronic_permittivity": 4.52, "refractive_index": 2.13, "principal_refractive_indices": [2.045, 2.117, 2.213], "birefringence": 0.168, "reflectance_below_the_gap": 0.13, "electronic_polarisability_Å3_per_formula_unit": 34.1, "electronic_permittivity_tensor": [[4.19, 0, 0.08], [0, 4.48, 0], [0.08, 0, 4.89]], "born_charges_e": [{"site": "Ba", "mean": 2.93, "tensor": [[3.28, 0, -0.09], [0, 3.01, 0], [0.08, 0, 2.52]]}, {"site": "Cr", "mean": 3.27, "tensor": [[2.94, 0, -0.35], [0, 3.24, 0], [0.19, 0, 3.64]]}, {"site": "Ti1", "mean": 5.61, "tensor": [[5.07, 0, 0.59], [0, 6.0, 0], [-0.09, 0, 5.77]]}, {"site": "Ti2", "mean": 4.74, "tensor": [[3.18, 0, 0.61], [0, 4.69, 0], [0.45, 0, 6.36]]}, {"site": "O1", "mean": -2.96, "tensor": [[-5.17, 0, -1.74], [0, -1.57, 0], [-1.14, 0, -2.13]]}, {"site": "O2", "mean": -2.51, "tensor": [[-2.58, 0, -1.03], [0, -1.61, 0], [-1.12, 0, -3.35]]}, {"site": "O3", "mean": -2.42, "tensor": [[-1.88, 0, 0.39], [0, -1.36, 0], [0.46, 0, -4.01]]}, {"site": "O4", "mean": -2.5, "tensor": [[-2.28, 0, 1.53], [0, -1.41, 0], [1.42, 0, -3.81]]}, {"site": "O5", "mean": -2.43, "tensor": [[-1.72, 0, -0.21], [0, -3.35, 0], [-0.22, 0, -2.21]]}, {"site": "O6", "mean": -2.47, "tensor": [[-1.58, 0, 0.06], [0, -3.73, 0], [0, 0, -2.11]]}, {"site": "O7", "mean": -2.75, "tensor": [[-1.84, 0, -0.63], [0, -4.69, 0], [-0.61, 0, -1.74]]}]}, "structure": {"cell": {"a": 14.934, "b": 3.912, "c": 9.143, "beta": 98.17}, "sites": [["Ba", "4i", 0.4472, 0, 0.228], ["Cr", "4i", 0.2437, 0, 0.7592], ["Ti", "4i", 0.1245, 0, 0.0876], ["Ti", "4i", 0.1665, 0, 0.4364], ["O", "2a", 0, 0, 0], ["O", "4i", 0.0686, 0, 0.3009], ["O", "4i", 0.1297, 0, 0.6176], ["O", "4i", 0.1697, 0, 0.9169], ["O", "4i", 0.2385, 0, 0.2441], ["O", "4i", 0.3009, 0, 0.5715], ["O", "4i", 0.3666, 0, 0.8841]], "relaxed_in": "r²SCAN+U (U = 1 eV on Cr and 1.4 eV on Ti)", "starting_structure": "a calculated one from the Materials Project"}, "ground_state": {"method": "r²SCAN+U", "program": "dft", "energy_above_hull_meV_per_atom": 1, "magnetic_order": "antiferromagnetic"}, "run_times": {"this_property": ["HSE06 single point (42 atoms, 12 k-points, spin-polarised): 3.5 min on 16 vCPUs (Intel Xeon).", "HSE06 DFPT permittivity and Born charges with their ground state (42 atoms, 12 k-points, further k-points of its own for the field's response, spin-polarised): 20 min on 32 vCPUs (Intel Xeon).", "Together these used 12 vCPU-hours."]}}